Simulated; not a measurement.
{"formula": "NaH2PO2", "space_group": "C2/m", "property": "one free layer's structure and bands, and the energy to peel it off the crystal", "method": {"name": "r²SCAN+rVV10, with HSE06 for the gap that is marked so", "program": "dft", "known_error": "In our tests its exfoliation energies lay within the wide scatter of measurements for three crystals and 35% under the one measurement for a fourth, the gaps of 11 monolayers were on average a fifth narrower than tunnelling spectra give on a substrate (which itself narrows them), and the ionisation energies of three dichalcogenides were within 0.15 eV of the usual values on a substrate, so that with the narrow gaps their affinities came out 0.4 to 0.6 eV too large, while wide-gap BN's ionisation energy was 1.5 eV too small. Those tests were all without HSE06."}, "notes": ["Energies are for each Å² that the layer has in the crystal.", "The layer's values leave out spin–orbit coupling.", "The shortest contact between the crystal's layers is H–H.", "The layer was relaxed with about 14 Å of vacuum between its images, keeping its symmetry, and wasn't tested for distortions or unstable vibrations. Its cell is converged to about 0.3% by its stress, with any steps made between relaxations in fixed cells.", "The space group and the ground state are the bulk crystal's, as are the sizes of the errors in the later notes, though their warnings about the method hold for the layer too.", "The remaining notes are on the crystal's structure and ground state.", "The gap in r²SCAN+rVV10 is typically 20 to 30% too narrow, by our tests."], "caution": "Some of these results are doubtful; see the notes after them.", "structure": {"free_layer": {"layer_group_in_its_standard_setting": "cmme", "cell": {"a": 6.054, "b": 6.054, "gamma": 115.82}, "columns": ["element", "x", "y", "height_Å"], "atoms": [["Na", 0.25, 0.25, 0.0], ["Na", 0.75, 0.75, 0.0], ["H", 0.5781, 0.0781, -2.599], ["H", 0.9219, 0.4219, -2.599], ["H", 0.0781, 0.5781, 2.599], ["H", 0.4219, 0.9219, 2.599], ["P", 0.75, 0.25, -1.713], ["P", 0.25, 0.75, 1.713], ["O", 0.6236, 0.3764, -0.949], ["O", 0.8764, 0.1236, -0.949], ["O", 0.1236, 0.8764, 0.949], ["O", 0.3764, 0.6236, 0.949]], "relaxed_in": "r²SCAN+rVV10"}, "bulk_crystal": {"cell": {"a": 10.96, "b": 6.567, "c": 5.136, "beta": 114.01}, "sites": [["Na", "4g", 0, 0.2517, 0], ["H", "8j", 0.1553, 0.1689, 0.5261], ["P", "4i", 0.194, 0, 0.7141], ["O", "4i", 0.1107, 0, 0.8859], ["O", "4i", 0.3438, 0, 0.8653]], "relaxed_in": "r²SCAN+rVV10", "starting_structure": "a calculated one from the Alexandria database"}}, "values": {"exfoliation_energy_meV_per_Å2": 8.3, "exfoliation_energy_meV_per_atom": 25, "layer_band_gap_eV": 5.87, "layer_gap_is_direct": true, "layer_valence_top_at": "Γ", "layer_conduction_bottom_at": "Γ", "layer_band_gap_hse06_eV": 6.59, "layer_ionisation_energy_eV": 6.63, "layer_electron_affinity_eV": 0.76, "layer_magnetic_order": "none", "layer_thickness_between_outermost_nuclei_Å": 5.2, "layer_strain_when_freed_percent": {"least": -6.4, "greatest": -2.1}, "layer_spacing_in_the_crystal_Å": 4.69, "shortest_contact_between_layers_Å": 2.44}, "ground_state": {"method": "r²SCAN+rVV10", "program": "dft", "energy_above_hull_meV_per_atom": 79, "magnetic_order": "none"}, "notes_on_the_results": {"notes": ["The crystal's layers may have a better stacking, from which peeling would take more, but the search for it didn't settle.", "Where the edges lie is less sure than the gap, since other valleys may come close.", "In HSE06, by the DFT code, at the same positions and without spin–orbit coupling, the layer's gap is 6.59 eV, direct or nearly so. The crystal's gap in HSE06 is 6.71 eV.", "The lowest empty level lies so near the vacuum's that it may be a diffuse state, which spreads out from the layer's faces. Its depth, and so the gap and the affinity, can depend much on the functional.", "The remaining notes are on the crystal's structure and ground state.", "The crystal's relaxation moved far from the starting structure."]}, "run_times": {"this_property": ["r²SCAN+rVV10 single point, 10 runs (12 atoms): from 8 s to 14 s (both of those: 96 k-points) on 4 vCPUs (Intel Xeon), summing to 1.8 min.", "r²SCAN+rVV10 relaxation in a fixed cell, 7 runs (12 atoms, 16 k-points, cell with vacuum): from 4 s to 18 s (both of those: 6 steps) on 16 vCPUs, summing to 69 s.", "r²SCAN+rVV10 single point with band energies (12 atoms, 16 k-points, bands at 34 k-points, cell with vacuum): 9 s on 16 vCPUs (Intel Xeon).", "r²SCAN+rVV10 single point with band energies (12 atoms, 16 k-points, bands at 8 k-points, cell with vacuum): 17 s on 4 vCPUs (Intel Xeon).", "HSE06 single point with band energies, 2 runs (12 atoms): 12 s (9 k-points, bands at 1 k-point, cell with vacuum) and 16 s (36 k-points, bands at 3 k-points) on 16 vCPUs (Intel Xeon).", "Together these used 37 vCPU-minutes."]}}